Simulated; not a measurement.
{"film": "amorphous In–Zn oxide (In:Zn = 5:1)", "defect": "one H in an oxygen vacancy", "method": "Plane-wave PAW DFT in VASP 6.6.1, with the potentials In_d, Ga_d_GW, Zn, O and H, at 450 eV, in a periodic amorphous cell of about 72 metal atoms, made self-consistent at the one k-point (¼, ¼, ¼). Each run begins with a rough one in PBEsol, which in a charged cell gives a BRMIX warning, as it starts from neutral atoms. Every run is a single point at a structure that r²SCAN relaxed in our DFT code, in a cell that a learned potential had quenched. A defect's structure is a minimum from a search about one site. It needn't be the lowest there, nor its charge the stable one. The cell has one defect for about 100 O, and a uniform background cancels any charge. Its O are matched to the perfect film's by the least movement, which also names any vacant site, and a distance from the defect is from the nearest of that site and its H. r²SCAN and LAK are meta-GGAs, and HSE06 is a screened hybrid. A quadrupole coupling, as NMR sees it, is C_Q = eQV_zz/h, where V_zz is the largest principal value in size of the electric field gradient at the nucleus, with the atoms at rest and no spin. η is that tensor's asymmetry, from 0 to 1, and near 1 the sign of C_Q means little. Q is 2.85783 for ²H, −25.58 for ¹⁷O, 772 for ¹¹⁵In, 107 for ⁷¹Ga and 122 for ⁶⁷Zn, in mb (Pyykkö, Mol. Phys. 116, 1328, 2018), the last good to 8%. The cores are frozen, so their polarisation is left out. The atoms described are any H, any hydroxyl's O, the nearest metal to any H on metal and, where electrons are trapped, the nearby metal or pair of metals whose spheres gain most s electrons in r²SCAN. Beside an H, those must also match the metals that hold the electrons in our DFT code. If that leaves no O or no metal, the most changed one is added, which is that within 4 Å whose 1s level the defect moves most, up or down. In, Ga and Zn count as bonded to O within 2.65, 2.35 and 2.5 Å, and to H within 2.45, 2.2 and 2.25, and H to O within 1.3.", "film's_making": "The film is modelled by 7 cubic, periodic and stoichiometric cells of 174 atoms, with no surface and no hydrogen of their own. A learned potential cooled each from a melt, at 30 K/ps from 1,900 to 700 K, at no pressure. Most compositions were cooled more slowly, but those like this one then tend to crystallise. 1 more of this film's cells was dropped for beginning to crystallise. r²SCAN relaxed the cells to zero pressure, though a cube keeps a shear stress of about 1 GPa, and aged them: it put a vacancy (neutral, and +2) or a proton at each O, or a hydride beside each metal atom, relaxed, undid that and relaxed again, and kept any form that was over 0.04 eV lower with no O–O or metal–metal bond. A wider search can still find lower ones. A sputtered or ALD film isn't made so, and its structure may differ.", "known_errors": "Against PySCF's r²SCAN with all electrons in 11 small molecules, the gradients at In, Ga and Zn were on average 10 to 12% too small with the usual potentials, and 2 to 4% with semicore ones, which free the next s and p shells. With either they were about 4% too small at O, and 3% too large at H. In four cells of amorphous InGaZnO₄, semicore potentials raised In's by 10%, Ga's by 9% and Zn's by 4%. No value here is corrected for that. In five defects' cells with the usual potentials, a cutoff of 600 eV or four k-points moved an element's in r²SCAN by under 1% on average. No larger cell was tried, and no second code has repeated a film.", "lab_check": "Against seven measured couplings of Zn, Ga and O in crystalline oxides and hydroxides, r²SCAN's median miss was 20%, which misses our bar of 15%, LAK's 20% and HSE06's 18%. r²SCAN's were 20 to 26% too small at three Ga, 43% at the one Zn, and up to 17% too large at three O. With semicore potentials, which we tried afterwards, its median miss was 18%. We found none at In or H, or in a film.", "series": "Quadrupole couplings: single H atoms in oxygen vacancies in amorphous In–Zn oxide (In:Zn = 5:1)", "cell": {"name": "cell 7, site 101, from a later search", "atoms_with_no_defect": "In60 Zn12 O102", "side_Å": 13.26, "film's_density_g/cm³": 6.63}, "charge": "−1", "hydrogen_is": "H on metal", "metals_about_the_vacant_site_in_the_perfect_film": "In3", "atoms_within_4_Å_of_the_defect_or_described_below,_by_their_numbers_in_this_cell,_xyz_in_Å": "the vacant site: -1.96 0.58 0.29; H 173: 0.00 0.00 0.00; In 37: -3.08 -0.29 -0.69; In 32: -0.45 -0.22 1.68; In 22: -2.19 2.34 0.01; In 21: 0.02 -2.22 -0.83; O 153: 0.68 -1.00 -2.28; O 86: 0.24 -2.42 1.18; O 98: 2.73 -0.85 0.08; O 134: 0.14 1.72 2.36; O 115: -1.83 -0.97 2.95; O 100: -3.81 -1.95 0.67; O 123: -1.61 2.65 -2.14; O 95: -2.04 -2.19 -1.44; O 92: -4.37 2.75 -0.31; O 91: -2.16 3.50 1.85; In 30: 2.61 -0.32 -2.02; O 93: -0.27 3.52 -0.06; Zn 71: 0.20 2.10 -2.72; O 84: -3.58 0.18 -2.74; O 160: -5.30 0.17 -0.59; In 31: 2.15 -2.00 1.91; O 165: 0.97 -0.78 3.30; In 23: 1.49 3.11 1.09; O 156: 2.96 2.19 -0.13; O 157: 2.01 1.63 -2.68; In 50: -3.76 -1.61 2.96", "about_this_form": ["This form is a minimum in r²SCAN, but not in HSE06. Relaxing it in HSE06 in our DFT code led to another structure, with a move of 0.6 Å and a formation energy about 0.1 eV lower. All values here, HSE06's included, are at r²SCAN's structure.", "The perfect film here is a lower form of the cell, to which the search for this defect led.", "Its H is bonded as at charge +1, and metals nearby trap the two further electrons. Except in Ga-rich films with no In, such forms nearly always lie over their site's form at +1 in HSE06, even with the Fermi level at the conduction edge."], "nuclei": [{"nucleus": "²H of atom 173", "is": "an H on metal", "neighbours_(and_how_many_O_each_metal_has)": "In at 1.75 Å (4 O), In at 2.37 Å (4 O); nearest O at 2.58 and 2.71 Å", "C_Q_MHz": {"r²SCAN": 0.049, "LAK": 0.052, "HSE06": 0.05}, "η": {"r²SCAN": 0.29, "LAK": 0.29, "HSE06": 0.29}}, {"nucleus": "¹⁷O of atom 98", "is": "the most changed O within 4 Å", "neighbours_(and_how_many_O_each_metal_has)": "In at 2.17 Å (6 O), In at 2.17 Å (6 O), In at 2.24 Å (6 O), In at 2.30 Å (5 O)", "from_the_defect_Å": 2.86, "in_the_perfect_film": "In at 2.09 Å (6 O), In at 2.12 Å (6 O), In at 2.16 Å (5 O), In at 2.58 Å (7 O)", "moved_from_there_Å": 0.14, "in_the_perfect_film_in_r²SCAN": {"C_Q_MHz": -3.31, "η": 0.63}, "C_Q_MHz": {"r²SCAN": -2.96, "LAK": -2.82, "HSE06": -3.07}, "η": {"r²SCAN": 0.59, "LAK": 0.56, "HSE06": 0.58}}, {"nucleus": "¹¹⁵In of atom 32", "is": "the nearest metal to an H on metal", "neighbours": "O at 2.02, 2.14, 2.23 and 2.36 Å; H at 1.75 Å; nearest metal In at 3.16 Å", "from_the_defect_Å": 1.75, "in_the_perfect_film": "O at 2.04, 2.05, 2.08, 2.09 and 2.29 Å; nearest metal In at 3.22 Å", "moved_from_there_Å": 0.36, "in_the_perfect_film_in_r²SCAN": {"C_Q_MHz": -152, "η": 0.19}, "C_Q_MHz": {"r²SCAN": -417, "LAK": -414, "HSE06": -438}, "η": {"r²SCAN": 0.67, "LAK": 0.67, "HSE06": 0.67}}, {"nucleus": "¹¹⁵In of atom 37", "is": "a metal with a share of the trapped electrons", "neighbours": "O at 2.16, 2.26, 2.28 and 2.29 Å; nearest metal In at 2.86 Å", "from_the_defect_Å": 1.73, "in_the_perfect_film": "O at 2.04, 2.11, 2.16, 2.17 and 2.22 Å; nearest metal Zn at 3.10 Å", "moved_from_there_Å": 0.32, "s_electrons_gained_in_r²SCAN": 0.13, "in_the_perfect_film_in_r²SCAN": {"C_Q_MHz": -91, "η": 0.33}, "C_Q_MHz": {"r²SCAN": -156, "LAK": -175, "HSE06": -169}, "η": {"r²SCAN": 0.9, "LAK": 0.79, "HSE06": 0.88}}, {"nucleus": "¹¹⁵In of atom 22", "is": "a metal with a share of the trapped electrons", "neighbours": "O at 2.17, 2.24, 2.25 and 2.26 Å; nearest metal In at 2.86 Å", "from_the_defect_Å": 1.8, "in_the_perfect_film": "O at 2.07, 2.13, 2.14, 2.20 and 2.23 Å; nearest metal Zn at 3.08 Å", "moved_from_there_Å": 0.3, "s_electrons_gained_in_r²SCAN": 0.09, "in_the_perfect_film_in_r²SCAN": {"C_Q_MHz": 127, "η": 0.48}, "C_Q_MHz": {"r²SCAN": 190, "LAK": -187, "HSE06": 198}, "η": {"r²SCAN": 0.93, "LAK": 0.97, "HSE06": 0.95}}], "other_atoms_within_4_Å": {"columns": "the atom (and its neighbours), its distance from the defect in Å, C_Q in MHz in the perfect film in r²SCAN, the same here in r²SCAN, LAK and HSE06, and η here in r²SCAN", "rows": ["In 21 (4 O and 1 H, was 5 O) 2.37 -171 -343 -342 -365 0.22", "O 153 (In2Zn, was In2Zn2) 2.58 2.25 5.23 4.87 5.48 0.34", "O 86 (In3) 2.71 6.38 -3.94 -3.67 -4.12 0.31", "O 134 (In4) 2.93 2.96 1.72 1.71 1.76 0.80", "O 115 (In3) 3.08 5.73 5.99 5.46 6.32 0.49", "O 100 (In3Zn) 3.15 0.89 -0.69 -0.71 -0.63 0.59", "O 123 (In3Zn) 3.21 -1.50 1.69 1.53 1.88 0.79", "O 95 (In3Zn) 3.27 2.55 1.97 1.84 2.14 0.75", "O 92 (In4) 3.30 3.33 2.90 2.76 2.98 0.73", "O 91 (In3Zn) 3.31 2.51 -2.41 -2.30 -2.52 0.85", "In 30 (6 O) 3.32 230 279 276 294 0.88", "O 93 (In3Zn) 3.41 -2.98 3.27 3.10 3.46 0.92", "Zn 71 (4 O) 3.44 -23.4 33.3 33.8 -34.6 0.98", "O 84 (In4) 3.47 3.77 3.56 3.33 3.69 0.54", "O 160 (In4) 3.49 3.04 3.03 2.79 3.29 0.56", "In 31 (6 O, was 7 O) 3.50 232 183 181 191 0.53", "O 165 (In4) 3.52 1.60 1.68 1.60 1.71 0.51", "In 23 (6 O) 3.62 -212 -219 -216 -232 0.93", "O 156 (In3) 3.69 5.81 5.63 5.32 5.92 0.49", "O 157 (In3Zn) 3.72 -2.13 -1.93 -1.88 1.96 0.92", "In 50 (5 O) 3.89 -226 -179 -178 -187 0.56"]}, "run_times": ["r²SCAN ground state, with core levels and field gradients, in VASP, 2 runs (174 atoms): 417 to 430 s each on 16 vCPUs (Intel Xeon).", "LAK ground state, with core levels and field gradients, in VASP (174 atoms): 1,573 s on 16 vCPUs (Intel Xeon).", "HSE06 ground state, with core levels and field gradients, in VASP (174 atoms): 2,330 s on 16 vCPUs (AMD EPYC)."]}